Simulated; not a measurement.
{"formula": "La6PtAg", "space_group": "I4/mmm", "property": "orbital make-up of the electronic states", "method": {"name": "r²SCAN, with Löwdin's projections of the states", "program": "our DFT code", "known_error": "In our tests on 61 crystals, our DFT code and VASP agreed within 0.05 eV on a centre and 1 point on a share nine times in ten, but another choice of orbitals often changes a share by 10 to 60% of itself, and typically moves a centre by 0.1 eV, or by 0.3 for an early metal's d and 0.7 for a metal's p."}, "notes": ["Our DFT code projects the states on free atoms' orbitals, made orthogonal by Löwdin's method, and our own script averages over energy, so counts and shares are approximate.", "A shell's centre is the mean energy of the middle 80% of its filled states, over all its element's atoms, and its marks are the means around their 10% and 90% points. Its count includes its share of the bonds, so a formally empty shell has one too.", "Energies are from the Fermi level, and states are counted down to −12 eV, or −17 for La 5d. A shell may have gaps between its marks, so its centre is a mean and needn't be a level. Weight in a distant band can pull a mark far out, and the centre too.", "Densities of states are of both spins, and are converged to about 5%, except beside narrow peaks and in dips. Those at the Fermi level are averaged over about 0.1 eV, so beside a steep edge they take in its tail.", "The rest of the states lies in shells that aren't named, such as most elements' outer s, or in no orbital, as between the atoms. Most metals' empty p shells aren't projected on, so their neighbours' counts and shares take in part of that weight.", "The d shell of La is wide enough to take in part of the neighbours' states, so its weight in the filled states and at the Fermi level can be too high.", "The f shell of La is empty in the free atom, so its count is mixed in from other states, and its weight in the filled states and at the Fermi level depends much on the projection.", "These states are calculated without spin–orbit coupling, which would split Pt 5d.", "The remaining notes are on the crystal's structure and ground state.", "r²SCAN can give a metal moments that are too large, or that the real one lacks, and can choose the wrong order."], "structure": {"cell": {"a": 5.368, "c": 17.786}, "sites": [["La", "4e", 0, 0, 0.2518], ["La", "8g", 0, 0.5, 0.0997], ["Pt", "2a", 0, 0, 0], ["Ag", "2b", 0, 0, 0.5]], "relaxed_in": "r²SCAN", "starting_structure": "a calculated one from the Alexandria database"}, "values": {"filled_shells": {"La 5d": {"electrons_per_atom": 2.2, "centre_eV": -1.24, "lower_mark_eV": -3.6, "upper_mark_eV": -0.3}, "La 4f": {"electrons_per_atom": 0.1, "centre_eV": -1.09, "lower_mark_eV": -3.6, "upper_mark_eV": -0.1}, "Pt 5d": {"electrons_per_atom": 8.9, "centre_eV": -3.2, "lower_mark_eV": -3.5, "upper_mark_eV": -2.5}, "Ag 4d": {"electrons_per_atom": 9.7, "centre_eV": -5.29, "lower_mark_eV": -5.4, "upper_mark_eV": -5.1}}, "states_at_the_fermi_level_per_eV_per_atom": 1.04, "mean_states_per_eV_per_atom_in_ranges_from_the_fermi_level": {"−1.5 to 0 eV": 1.08, "−0.3 to 0 eV": 0.83, "0 to 0.3 eV": 0.97, "0 to 1.5 eV": 1.39}, "shares_at_the_fermi_level_percent": {"La 5d": 72, "La 4f": 9, "Pt 5d": 3, "Ag 4d": 1, "the rest": 15}, "states_at_the_fermi_level_per_eV_per_atom_of_its_element": {"La 5d": 1.0, "La 4f": 0.12, "Pt 5d": 0.26, "Ag 4d": 0.067}}, "ground_state": {"method": "r²SCAN", "program": "our DFT code", "energy_above_hull_meV_per_atom": 56, "magnetic_order": "antiferromagnetic"}, "notes_on_the_results": {"notes": ["Within 1.5 eV of the Fermi level the density of states, per eV and atom and averaged over about 0.1 eV, is highest (2.40) at the upper end of that range. Within 1.5 eV of the Fermi level it is lowest (0.75) at the lower end of that range.", "The remaining notes are on the crystal's structure and ground state.", "The crystal's relaxation began in space group C2/m with 8 atoms in the primitive cell, and ended within 0.03 Å of the higher symmetry of space group I4/mmm."]}, "run_times": {"this_property": ["Our DFT code, r²SCAN single point with density of states, 2 runs (16 atoms, 147 k-points, 576-point k-mesh for the density of states, spin-polarised): 7.4 to 9.0 min each on 16 vCPUs (Intel Xeon)."]}}